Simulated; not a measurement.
{"material": "amorphous BLaO₃ on GaN", "family": "amorphous insulators on GaN and silicon carbide", "design": {"channel": "GaN", "host": "La", "guest": "B", "share": 0.5, "nitrogen": 0}, "what": "one cell of amorphous BLaO₃", "formula": "La21B21O63", "method": "Quenched from the melt with the learned potential PET-MAD, which also gave the vibrations, and relaxed with its cell in r²SCAN (our DFT code). The gap with vibrations is from one snapshot, so its difference from the gap at rest is noisy. A gap is at Γ. It passes over one filled level for every 20 anions, and up to as many empty ones that are spread over fewer than ten atoms. The optical permittivity is from r²SCAN in VASP.", "check_against_measurements": {"summary": "Barriers for holes were compared with 18 photoemission values from three groups, mostly of simple oxides on GaN. A change of insulator within one group's values was 0.63 eV off, against 1.03 eV for predicting no change, but among the metal oxides alone it was hardly better than predicting no change. Barriers for electrons failed the same check (1.6 eV off, no better than no change), and oxynitrides, the interface's own dipole and the other properties are unchecked.", "properties": {"barrier for holes": {"bar": "missed, with an error in a change of 0.63 eV, where 0.5 was allowed and predicting no change gives 1.03", "least_change_taken_as_resolved": "0.65 eV"}}, "failed": {"barrier for electrons": "an error in a change of 1.63 eV, against a bar of 0.50 and 1.60 for predicting no change"}}, "known_limit": "Against 12 measured cases on GaN and SiC, ten of this method's conduction edges were within about 0.8 eV, as often high as low. MgO's was about 3 eV too low, and that of an oxide of Al and Ti 1.5 eV too high. So a change in the barrier for electrons between insulators was no better than predicting none.", "caveats": ["By our own rule, a cell is partly crystallised if its cations' strongest Bragg peak is over half a perfect crystal's. Glassy ones have 0.15 to 0.4 of it, and some lie between.", "The hybrid's gaps of these glasses can miss those of real films by about 2 eV either way. Silica's is 9.9 eV against a measured 8.9 (Afanas'ev and Stesmans, 2000), and MgO's barriers on GaN are 2.3 eV for holes and 0.1 for electrons, against a measured 1.2 and 2.8 (Supardan and colleagues, 2019)."], "quench_ps": 13.8, "partly_crystallised": false, "density_g_cm3": 4.804, "optical_permittivity_zz": 3.324, "gap_ev": {"r2scan": 4.807, "hse06": 6.088, "dielectric_dependent_pbe0": 7.333, "dielectric_dependent_pbe0_with_vibrations": 6.719}, "cations": {"B": {"anions_around": 3.0, "median_bond_angstrom": 1.376}, "La": {"anions_around": 7.571, "median_bond_angstrom": 2.542}}, "largest_force_left_ev_angstrom": 0.027, "structure_from_learned_potential": {"lattice_angstrom": [[11.3, 0.0, 0.0], [0.0, 11.3, 0.0], [0.0, 0.0, 11.3]], "sites_fractional": [["O", 0.463, 0.0745, 0.87], ["O", 0.2012, 0.0583, 0.3373], ["O", 0.525, 0.8588, 0.2962], ["O", 0.6982, 0.8879, 0.4103], ["O", 0.8372, 0.9749, 0.919], ["O", 0.8406, 0.6241, 0.1797], ["La", 0.6337, 0.4606, 0.0598], ["La", 0.0653, 0.3376, 0.6804], ["La", 0.7707, 0.0597, 0.2742], ["O", 0.7018, 0.3922, 0.8321], ["B", 0.7928, 0.2609, 0.125], ["O", 0.0412, 0.4156, 0.2369], ["O", 0.6906, 0.2424, 0.1879], ["La", 0.0997, 0.7241, 0.2469], ["La", 0.8405, 0.085, 0.7241], ["O", 0.8001, 0.7093, 0.6315], ["B", 0.0964, 0.997, 0.317], ["La", 0.8947, 0.8386, 0.4962], ["O", 0.2068, 0.9865, 0.7363], ["O", 0.7443, 0.9073, 0.6627], ["B", 0.1004, 0.7346, 0.9923], ["B", 0.3625, 0.3784, 0.6693], ["B", 0.6345, 0.8253, 0.3301], ["O", 0.3255, 0.7231, 0.7079], ["O", 0.4145, 0.2039, 0.1544], ["O", 0.5075, 0.5615, 0.8745], ["B", 0.5335, 0.0356, 0.9598], ["O", 0.3513, 0.2532, 0.6765], ["O", 0.6508, 0.1508, 0.6575], ["O", 0.113, 0.2418, 0.0221], ["B", 0.6164, 0.5183, 0.3876], ["O", 0.5126, 0.7018, 0.6167], ["O", 0.4883, 0.9629, 0.0427], ["O", 0.5669, 0.1061, 0.3572], ["La", 0.4284, 0.6964, 0.2042], ["O", 0.8418, 0.0645, 0.4801], ["B", 0.9428, 0.5316, 0.8221], ["O", 0.1285, 0.641, 0.5482], ["O", 0.0388, 0.0888, 0.8094], ["B", 0.8872, 0.1776, 0.4786], ["O", 0.061, 0.5063, 0.8202], ["O", 0.7046, 0.7542, 0.8108], ["O", 0.7395, 0.9417, 0.0979], ["La", 0.3335, 0.6001, 0.5107], ["B", 0.7492, 0.7931, 0.7048], ["B", 0.4331, 0.7732, 0.6718], ["B", 0.8173, 0.3769, 0.8031], ["O", 0.3653, 0.0947, 0.5381], ["O", 0.9232, 0.2285, 0.5818], ["O", 0.5031, 0.5558, 0.3937], ["La", 0.2329, 0.9164, 0.5372], ["O", 0.0443, 0.4479, 0.4968], ["B", 0.8061, 0.7186, 0.2482], ["La", 0.8629, 0.4572, 0.3404], ["O", 0.8706, 0.4744, 0.7355], ["O", 0.863, 0.168, 0.0975], ["O", 0.3156, 0.2664, 0.9783], ["O", 0.416, 0.4729, 0.1714], ["O", 0.2676, 0.5754, 0.2829], ["O", 0.6955, 0.5101, 0.4794], ["O", 0.1897, 0.2164, 0.5489], ["O", 0.9716, 0.6277, 0.4119], ["La", 0.5433, 0.2478, 0.7915], ["B", 0.4178, 0.2592, 0.0469], ["O", 0.8809, 0.8062, 0.2784], ["O", 0.0794, 0.8938, 0.3824], ["O", 0.5181, 0.3055, 0.9994], ["O", 0.0197, 0.9565, 0.6441], ["La", 0.0177, 0.4308, 0.0437], ["O", 0.3267, 0.781, 0.4334], ["B", 0.2214, 0.1913, 0.0068], ["La", 0.5179, 0.291, 0.3129], ["O", 0.3101, 0.3727, 0.3281], ["La", 0.0154, 0.0435, 0.0261], ["O", 0.8903, 0.2875, 0.8282], ["O", 0.0187, 0.8063, 0.0491], ["O", 0.8228, 0.3772, 0.099], ["La", 0.267, 0.5914, 0.8532], ["La", 0.5712, 0.0025, 0.5465], ["O", 0.4034, 0.7175, 0.9688], ["O", 0.6842, 0.7249, 0.276], ["B", 0.3006, 0.1833, 0.5839], ["O", 0.0142, 0.0407, 0.2414], ["La", 0.1255, 0.2699, 0.349], ["O", 0.653, 0.4627, 0.2814], ["O", 0.2346, 0.0711, 0.0204], ["O", 0.2655, 0.4471, 0.6833], ["O", 0.8971, 0.2384, 0.3729], ["O", 0.2736, 0.83, 0.1789], ["B", 0.5061, 0.654, 0.9518], ["B", 0.0503, 0.5725, 0.4902], ["La", 0.6489, 0.5644, 0.6866], ["B", 0.088, 0.009, 0.7318], ["O", 0.474, 0.4194, 0.6569], ["B", 0.7444, 0.0009, 0.9937], ["La", 0.8034, 0.7573, 0.9944], ["O", 0.4426, 0.8925, 0.6849], ["O", 0.653, 0.0705, 0.9488], ["O", 0.1597, 0.77, 0.8938], ["La", 0.3277, 0.912, 0.8862], ["B", 0.3286, 0.4717, 0.257], ["O", 0.128, 0.6249, 0.0431], ["La", 0.3815, 0.0025, 0.2209], ["O", 0.8905, 0.5795, 0.9178], ["O", 0.5968, 0.6678, 0.0346]]}, "structure_after_r2scan": {"lattice_angstrom": [[11.29, 0.044, -0.056], [0.044, 11.341, 0.377], [-0.056, 0.377, 11.223]], "sites_fractional": [["O", 0.4327, 0.0788, 0.9105], ["O", 0.1824, 0.0763, 0.3437], ["O", 0.5309, 0.8287, 0.2949], ["O", 0.7081, 0.8705, 0.4009], ["O", 0.8121, 0.9706, 0.9092], ["O", 0.8699, 0.6194, 0.1898], ["La", 0.6107, 0.442, 0.0616], ["La", 0.081, 0.2897, 0.7228], ["La", 0.7711, 0.0606, 0.271], ["O", 0.6745, 0.3652, 0.7888], ["B", 0.7875, 0.2671, 0.1113], ["O", 0.0387, 0.4193, 0.2482], ["O", 0.6858, 0.2521, 0.1776], ["La", 0.0982, 0.7156, 0.2411], ["La", 0.8287, 0.076, 0.7068], ["O", 0.8002, 0.6998, 0.6253], ["B", 0.0936, 0.9937, 0.3241], ["La", 0.9096, 0.8319, 0.4996], ["O", 0.1982, 0.0081, 0.7552], ["O", 0.7518, 0.8963, 0.6525], ["B", 0.0937, 0.7286, 0.9842], ["B", 0.3595, 0.4133, 0.6597], ["B", 0.6466, 0.8088, 0.3214], ["O", 0.3124, 0.7657, 0.6794], ["O", 0.4172, 0.1935, 0.1678], ["O", 0.5188, 0.5515, 0.8661], ["B", 0.5144, 0.0229, 0.9854], ["O", 0.4127, 0.318, 0.6014], ["O", 0.6325, 0.1257, 0.6621], ["O", 0.0875, 0.2427, 0.9756], ["B", 0.6185, 0.5188, 0.3924], ["O", 0.5145, 0.7548, 0.6223], ["O", 0.4791, 0.9329, 0.0612], ["O", 0.5785, 0.0848, 0.3461], ["La", 0.4391, 0.6988, 0.1693], ["O", 0.8487, 0.0579, 0.4774], ["B", 0.9312, 0.5261, 0.8216], ["O", 0.1694, 0.599, 0.5765], ["O", 0.0149, 0.0753, 0.8124], ["B", 0.9095, 0.1638, 0.4711], ["O", 0.0446, 0.4838, 0.8103], ["O", 0.7084, 0.7415, 0.8052], ["O", 0.7494, 0.9346, 0.1037], ["La", 0.3591, 0.6767, 0.4833], ["B", 0.7539, 0.7816, 0.6979], ["B", 0.4253, 0.8138, 0.6781], ["B", 0.7944, 0.3677, 0.7755], ["O", 0.4046, 0.144, 0.4971], ["O", 0.9868, 0.1872, 0.5608], ["O", 0.5179, 0.5849, 0.3932], ["La", 0.232, 0.9824, 0.5514], ["O", 0.0535, 0.4292, 0.5237], ["B", 0.8268, 0.712, 0.2504], ["La", 0.869, 0.4613, 0.3649], ["O", 0.8378, 0.4843, 0.7532], ["O", 0.8579, 0.1721, 0.0955], ["O", 0.2872, 0.2714, 0.013], ["O", 0.424, 0.4746, 0.181], ["O", 0.2836, 0.5844, 0.2905], ["O", 0.695, 0.5044, 0.4898], ["O", 0.2277, 0.2167, 0.5752], ["O", 0.0076, 0.6203, 0.4364], ["La", 0.5247, 0.2212, 0.7888], ["B", 0.4012, 0.2521, 0.0583], ["O", 0.9003, 0.7927, 0.2915], ["O", 0.1006, 0.8891, 0.3971], ["O", 0.4918, 0.3, 0.9916], ["O", 0.0257, 0.938, 0.6577], ["La", 0.0186, 0.436, 0.0497], ["O", 0.3715, 0.8921, 0.4519], ["B", 0.1961, 0.192, 0.0074], ["La", 0.516, 0.2748, 0.3286], ["O", 0.3163, 0.3753, 0.3396], ["La", 0.9954, 0.0383, 0.0284], ["O", 0.8696, 0.2758, 0.7775], ["O", 0.016, 0.8044, 0.0389], ["O", 0.8137, 0.3792, 0.0634], ["La", 0.2435, 0.5984, 0.7903], ["La", 0.5693, 0.9745, 0.5364], ["O", 0.4011, 0.7075, 0.9379], ["O", 0.7039, 0.7198, 0.26], ["B", 0.346, 0.2247, 0.5572], ["O", 0.0056, 0.0171, 0.2433], ["La", 0.1285, 0.2846, 0.3817], ["O", 0.6514, 0.4541, 0.296], ["O", 0.2076, 0.0719, 0.0311], ["O", 0.2754, 0.3885, 0.7422], ["O", 0.8938, 0.2438, 0.3747], ["O", 0.2757, 0.8236, 0.1856], ["B", 0.5055, 0.6451, 0.933], ["B", 0.0788, 0.5498, 0.5153], ["La", 0.633, 0.5714, 0.6814], ["B", 0.0773, 0.0005, 0.7442], ["O", 0.4079, 0.5212, 0.6398], ["B", 0.7308, 0.9916, 0.9949], ["La", 0.7985, 0.7483, 0.9905], ["O", 0.4371, 0.925, 0.7145], ["O", 0.6311, 0.0606, 0.9644], ["O", 0.1483, 0.7634, 0.8805], ["La", 0.3098, 0.9082, 0.9071], ["B", 0.339, 0.4771, 0.2697], ["O", 0.1242, 0.6221, 0.0459], ["La", 0.3791, 0.9902, 0.2503], ["O", 0.9045, 0.5898, 0.9157], ["O", 0.5929, 0.6594, 0.0221]]}, "run_times": ["r²SCAN and HSE06 on the channel's crystal in our DFT code (4 atoms): 11 s on 16 vCPUs (Intel Xeon).", "melt, quench and vibrations of the glass with PET-MAD, 6 runs (105 atoms): 2,543 to 3,599 s each on 4 vCPUs (AMD EPYC).", "r²SCAN relaxation of the glass in our DFT code, 6 runs (105 atoms): 509 to 1,582 s each on 16 vCPUs (AMD EPYC, Intel Xeon).", "levels of the glass in our DFT code, once with HSE06 and twice with dielectric-dependent PBE0, 6 runs (105 atoms): 310 to 677 s each on 16 vCPUs (AMD EPYC, Intel Xeon).", "melt and quench of the insulator on the channel with PET-MAD, 10 runs (292 atoms): 1,561 to 2,858 s each on 16 vCPUs (AMD EPYC).", "r²SCAN relaxation of the stack in our DFT code, 10 runs (382 atoms): 406 to 1,367 s each on 16 vCPUs (AMD EPYC, Intel Xeon)."]}